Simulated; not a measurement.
{"material": "amorphous SiO₂/largely crystalline HfO₂ with an oxide layer of 50% Ca and 50% Na", "family": "dipole layers between amorphous silica and largely crystalline hafnia", "design": {"dopant": "Na", "codopant": "Ca", "share": 50}, "added_cations_1e14_per_cm2": {"Ca": 3.63, "Na": 3.63}, "method": "Learned potentials made this structure. NEP89 quenched the two films, and PET-MAD relaxed them, and then, with every mass set to 25 u, melted the middle of the stack at 5000 K, held it at 3200 K for 4.5 ps, cooled it to 1400 K in 9 ps and then to 100 K, and relaxed it. r²SCAN at 500 eV (PAW, Γ point, dipole correction) then relaxed it for up to 12 steps, towards 0.12 eV/Å. Atoms tagged 0 stayed where the potentials put them, and those tagged 2 moved as one body. The undoped stacks' and crystalline oxides' values were calculated beforehand in the DFT code, with the same PAW files. A threshold shift is the vacuum step of a blank, which is the same stack with a layer of HfO₂, less this stack's.", "check_against_measurements": "This method missed its check: for six elements, differences between mean shifts were 0.32 V off, where 0.25 was allowed and predicting no change gives 0.44. That supports a large change's direction, and not its size. The other quantities are unchecked. No measured shift was compared for Ca. No measured shift was compared for Na.", "limits": "There is no silicon channel, gate metal or fixed charge, and the layer was put at the interface by hand. The potentials have no explicit long-range electrostatics. PET-MAD's energies favour large dipoles more than r²SCAN's do, so it probably exaggerates differences between layers. The slab's free faces can set its gap. The melt's height is fixed by an assumed volume for each oxide, which the added thickness mostly repeats.", "note": "This is one small glass. Its step scatters from glass to glass by 0.6 to 1.2 V, depending on the layer, so only the mean of many is a prediction. A state's shares are as the DFT code divides it among the atoms, and another division would give other shares.", "zero_of_the_shifts": "The blank only adds HfO₂ to HfO₂, which should shift nothing, yet its vacuum step lies 0.26 ± 0.05 V from that of the stack with no layer, for an unknown cause. So the zero of these shifts is unsure by about that much, and those from the blank were mostly more negative than the measured ones.", "threshold_shift_of_all_cells_V": {"mean": -1.185, "standard_error": 0.087, "cells": 128, "mean_from_the_stack_with_no_layer": -0.92}, "r2SCAN": {"vacuum_step_hafnia_less_silica_eV": 0.932, "slab_gap_eV": 3.254, "highest_filled_state_shares": {"Si": 0.0, "O": 0.94, "Hf": 0.05, "Na": 0.0, "Ca": 0.01}, "lowest_empty_state_shares": {"Si": 0.28, "O": 0.65, "Hf": 0.0, "Na": 0.07, "Ca": 0.0}, "threshold_shift_V": -2.173, "largest_force_left_eV_per_angstrom": 0.04, "dopants": {"Ca": {"effective_coordination_number": 5.07, "oxygen_bond_angstrom": 2.313, "share_of_its_oxygens_on_Si": 0.47, "share_of_its_oxygens_on_Hf": 0.68}, "Na": {"effective_coordination_number": 3.4, "oxygen_bond_angstrom": 2.331, "share_of_its_oxygens_on_Si": 1.0, "share_of_its_oxygens_on_Hf": 0.07}}, "Si_O_Si_bridges": 41, "oxygens_on_one_Si": 14, "O_O_bonds": 0}, "structure_from_the_learned_potentials": {"cell_angstrom": [10.5, 10.5, 28.0], "elements": "Si Si O O O O Si Si O Si Si Si O O Si O O O O O Si Si Si O Si Si O O Si Si O Si O O O O O Si Si O O O O O O O O O O O Si O Si O O O Si O O O Si O O O O O O O O Si Si O O O O O Hf Hf Hf O O O Hf O O O O O Hf O Hf O Hf O O O O Hf O O Hf O Hf Hf Hf O O Hf Hf O Hf O O O O O Hf O O O O O Hf Hf Hf O Hf O Hf O O O O O O Hf O O O O O Hf O Hf Na Na O Na Ca O O Ca O Na Ca Ca O O", "tags": "11101110100010000010101010011111000100001110011001001010010111100110010111211111121212222121212112221222111211222212111221212112221111222222112111111111111111", "positions_angstrom": [[5.107, 7.679, 15.956], [8.129, 1.055, 9.086], [1.945, 5.786, 9.48], [2.651, 1.291, 7.058], [3.121, 7.135, 12.845], [6.855, 10.205, 11.854], [4.03, 8.147, 12.006], [8.625, 1.405, 5.949], [7.929, 7.974, 12.894], [2.862, 2.906, 6.989], [1.826, 6.92, 8.342], [10.411, 3.842, 5.899], [5.187, 5.299, 13.3], [6.499, 3.457, 7.222], [7.624, 4.631, 7.266], [4.256, 3.054, 6.067], [7.015, 5.874, 6.442], [8.949, 10.359, 5.526], [5.58, 7.856, 11.856], [7.37, 8.236, 5.4], [3.549, 3.112, 12.286], [3.783, 0.12, 7.096], [2.344, 4.165, 9.748], [3.461, 9.398, 6.065], [7.007, 8.649, 11.682], [7.291, 8.768, 8.607], [8.755, 1.414, 7.592], [8.88, 3.84, 11.073], [8.937, 3.536, 12.762], [7.592, 3.926, 10.096], [9.268, 1.978, 12.918], [6.052, 4.24, 12.534], [2.096, 7.242, 5.195], [6.136, 8.044, 7.717], [7.091, 1.838, 5.463], [7.431, 3.886, 13.262], [9.135, 4.276, 6.812], [0.604, 6.722, 5.683], [6.324, 7.329, 6.253], [3.176, 3.6, 8.447], [3.695, 9.675, 12.545], [3.01, 1.642, 11.887], [7.282, 2.358, 9.64], [7.843, 4.937, 8.83], [9.776, 2.42, 5.317], [7.506, 8.179, 10.113], [1.51, 8.453, 8.86], [1.421, 3.504, 6.482], [3.222, 7.095, 7.518], [10.066, 4.543, 13.238], [3.409, 7.758, 6.04], [8.639, 8.682, 7.648], [7.567, 7.971, 14.514], [4.869, 7.239, 5.531], [3.518, 8.14, 10.44], [10.0, 7.893, 5.418], [8.78, 8.806, 5.999], [1.982, 10.28, 10.629], [7.026, 10.352, 8.854], [6.366, 4.528, 10.946], [2.435, 0.145, 12.242], [8.051, 6.61, 15.277], [1.018, 3.407, 10.104], [5.224, 0.85, 6.871], [3.758, 9.966, 8.557], [2.862, 3.77, 13.565], [3.395, 4.104, 10.992], [0.204, 5.249, 5.062], [0.657, 6.54, 7.3], [2.736, 9.253, 9.63], [5.748, 2.313, 6.35], [9.386, 0.597, 9.907], [1.792, 5.865, 15.342], [5.943, 2.639, 19.259], [8.02, 2.597, 22.932], [8.058, 9.364, 15.251], [7.736, 6.116, 17.501], [5.124, 4.523, 18.746], [4.942, 8.027, 18.835], [4.148, 8.689, 16.732], [5.162, 2.826, 12.479], [2.77, 6.102, 22.926], [10.328, 7.871, 18.8], [10.462, 2.6, 22.875], [0.968, 1.084, 16.973], [8.022, 6.096, 22.928], [2.763, 9.601, 22.93], [10.415, 7.853, 20.919], [9.166, 7.849, 22.505], [6.279, 7.664, 17.147], [6.579, 9.597, 21.405], [9.074, 2.585, 18.8], [9.167, 0.846, 22.507], [0.962, 4.31, 17.218], [7.693, 4.344, 21.116], [3.857, 6.359, 18.646], [8.262, 2.398, 15.379], [3.914, 0.848, 22.505], [5.166, 0.847, 20.921], [7.695, 0.845, 21.119], [2.137, 2.612, 17.576], [5.166, 7.846, 20.918], [3.914, 7.85, 22.502], [3.916, 4.349, 22.507], [10.214, 0.785, 18.745], [6.444, 9.529, 19.154], [1.166, 2.564, 19.278], [1.33, 6.102, 21.399], [7.798, 9.613, 17.418], [6.377, 6.142, 19.239], [6.58, 6.096, 21.404], [7.694, 7.848, 21.117], [5.166, 4.348, 20.922], [10.417, 0.848, 20.92], [1.029, 9.671, 19.254], [10.462, 6.101, 22.872], [3.357, 5.658, 14.127], [6.482, 0.845, 17.269], [6.443, 4.362, 17.272], [2.444, 7.853, 21.111], [2.445, 0.852, 21.114], [3.883, 9.627, 19.16], [6.579, 2.594, 21.405], [7.723, 2.6, 17.153], [1.327, 9.602, 21.4], [9.069, 9.626, 19.051], [5.148, 0.748, 18.788], [10.458, 9.602, 22.875], [1.33, 2.601, 21.402], [2.768, 2.601, 22.931], [1.242, 7.728, 17.349], [8.884, 7.844, 17.372], [3.508, 4.108, 17.621], [8.931, 4.528, 17.085], [5.204, 9.597, 22.873], [9.167, 4.346, 22.503], [5.21, 2.597, 22.879], [5.212, 6.101, 22.878], [8.015, 9.598, 22.938], [2.444, 4.35, 21.116], [1.117, 5.985, 19.227], [10.139, 4.388, 18.796], [10.416, 4.347, 20.917], [2.28, 5.981, 17.35], [0.049, 10.145, 8.319], [0.1, 5.372, 11.201], [9.006, 0.648, 17.099], [5.512, 1.064, 10.816], [0.204, 1.657, 11.265], [4.285, 6.286, 15.84], [9.072, 6.083, 19.082], [9.871, 0.863, 14.908], [5.887, 8.063, 14.608], [7.066, 1.068, 13.685], [2.385, 9.764, 17.432], [10.056, 5.346, 15.239], [3.624, 1.327, 17.684], [1.165, 0.267, 13.153]]}, "structure_after_r2SCAN": {"cell_angstrom": [10.5, 10.5, 28.0], "elements": "Si Si O O O O Si Si O Si Si Si O O Si O O O O O Si Si Si O Si Si O O Si Si O Si O O O O O Si Si O O O O O O O O O O O Si O Si O O O Si O O O Si O O O O O O O O Si Si O O O O O Hf Hf Hf O O O Hf O O O O O Hf O Hf O Hf O O O O Hf O O Hf O Hf Hf Hf O O Hf Hf O Hf O O O O O Hf O O O O O Hf Hf Hf O Hf O Hf O O O O O O Hf O O O O O Hf O Hf Na Na O Na Ca O O Ca O Na Ca Ca O O", "tags": "11101110100010000010101010011111000100001110011001001010010111100110010111211111121212222121212112221222111211222212111221212112221111222222112111111111111111", "positions_angstrom": [[5.519, 8.073, 15.842], [8.129, 1.05, 9.094], [1.936, 5.795, 9.469], [2.651, 1.291, 7.058], [3.369, 7.35, 12.864], [7.041, 10.327, 11.705], [4.254, 8.31, 11.962], [8.625, 1.405, 5.949], [8.258, 8.199, 12.776], [2.862, 2.906, 6.989], [1.826, 6.92, 8.342], [10.411, 3.842, 5.899], [5.443, 5.338, 13.335], [6.499, 3.457, 7.222], [7.624, 4.631, 7.266], [4.256, 3.054, 6.067], [7.015, 5.874, 6.442], [8.949, 10.359, 5.526], [5.794, 7.984, 11.829], [7.37, 8.236, 5.4], [3.527, 3.247, 12.323], [3.783, 0.12, 7.096], [2.333, 4.18, 9.735], [3.461, 9.398, 6.065], [7.223, 8.767, 11.626], [7.291, 8.768, 8.607], [8.755, 1.414, 7.592], [8.922, 3.748, 11.048], [9.06, 3.53, 12.792], [7.633, 3.898, 10.098], [9.525, 1.999, 12.921], [6.144, 4.179, 12.548], [2.096, 7.242, 5.195], [6.136, 8.044, 7.717], [7.091, 1.838, 5.463], [7.482, 3.612, 13.228], [9.135, 4.276, 6.812], [0.604, 6.722, 5.683], [6.324, 7.329, 6.253], [3.176, 3.6, 8.447], [3.939, 9.888, 12.39], [2.895, 1.801, 11.93], [7.27, 2.356, 9.604], [7.843, 4.937, 8.83], [9.776, 2.42, 5.317], [7.642, 8.187, 10.073], [1.546, 8.437, 8.917], [1.421, 3.504, 6.482], [3.222, 7.095, 7.518], [10.09, 4.698, 13.068], [3.409, 7.758, 6.04], [8.639, 8.682, 7.648], [7.997, 8.271, 14.422], [4.869, 7.239, 5.531], [3.656, 8.193, 10.433], [10.0, 7.893, 5.418], [8.78, 8.806, 5.999], [2.057, 10.324, 10.637], [7.026, 10.352, 8.854], [6.433, 4.514, 10.969], [2.552, 0.226, 12.234], [8.523, 6.948, 15.2], [0.999, 3.412, 10.006], [5.224, 0.85, 6.871], [3.758, 9.966, 8.557], [2.967, 3.994, 13.613], [3.348, 4.19, 10.997], [0.204, 5.249, 5.062], [0.657, 6.54, 7.3], [2.783, 9.258, 9.656], [5.748, 2.313, 6.35], [9.403, 0.599, 9.89], [2.102, 6.188, 15.279], [6.479, 3.105, 19.129], [8.56, 3.069, 22.809], [8.451, 9.717, 15.086], [8.235, 6.598, 17.423], [5.637, 4.974, 18.604], [5.437, 8.483, 18.735], [4.637, 9.186, 16.545], [5.12, 2.876, 12.455], [3.31, 6.573, 22.803], [10.821, 8.357, 18.679], [11.001, 3.071, 22.752], [1.465, 1.521, 16.852], [8.562, 6.567, 22.804], [3.303, 10.072, 22.806], [10.955, 8.324, 20.795], [9.706, 8.32, 22.382], [6.706, 8.046, 17.012], [7.119, 10.068, 21.282], [9.585, 3.028, 18.688], [9.707, 1.318, 22.384], [1.42, 4.72, 17.146], [8.232, 4.815, 20.992], [4.359, 6.83, 18.505], [9.19, 3.127, 15.317], [4.453, 1.32, 22.382], [5.705, 1.318, 20.797], [8.235, 1.316, 20.996], [2.629, 3.06, 17.449], [5.706, 8.318, 20.795], [4.453, 8.321, 22.379], [4.456, 4.82, 22.383], [10.73, 1.242, 18.631], [6.962, 9.997, 18.98], [1.696, 2.996, 19.162], [1.87, 6.573, 21.276], [8.275, 10.078, 17.295], [6.891, 6.592, 19.117], [7.12, 6.567, 21.281], [8.234, 8.32, 20.994], [5.705, 4.819, 20.799], [10.957, 1.32, 20.796], [1.541, 10.146, 19.133], [11.002, 6.572, 22.749], [3.654, 5.897, 14.137], [6.989, 1.35, 17.078], [6.93, 4.809, 17.122], [2.983, 8.324, 20.988], [2.985, 1.323, 20.99], [4.412, 10.1, 19.032], [7.119, 3.066, 21.282], [8.322, 3.09, 17.018], [1.867, 10.073, 21.276], [9.568, 10.105, 18.915], [5.683, 1.233, 18.64], [10.998, 10.073, 22.751], [1.87, 3.072, 21.278], [3.308, 3.072, 22.808], [1.748, 8.2, 17.249], [9.356, 8.327, 17.249], [3.986, 4.568, 17.516], [9.389, 4.997, 17.104], [5.744, 10.068, 22.749], [9.707, 4.817, 22.379], [5.75, 3.068, 22.756], [5.752, 6.572, 22.755], [8.555, 10.069, 22.814], [2.984, 4.822, 20.992], [1.638, 6.438, 19.108], [10.644, 4.867, 18.732], [10.956, 4.818, 20.793], [2.726, 6.43, 17.266], [0.005, 10.015, 8.399], [-0.008, 5.422, 11.03], [9.476, 1.114, 16.957], [5.514, 1.121, 10.921], [0.285, 1.656, 11.181], [4.615, 6.721, 15.738], [9.599, 6.597, 18.996], [10.429, 1.184, 14.892], [6.322, 8.353, 14.48], [7.496, 0.918, 13.619], [2.907, 10.232, 17.33], [10.414, 5.328, 15.13], [4.138, 1.802, 17.574], [1.337, 0.193, 13.208]]}, "run_times": ["melt and quench of 2 cells with the learned potential PET-MAD, 64 runs (158 atoms): 2,185 to 5,118 s each on 4 vCPUs (AMD EPYC, Intel Xeon).", "r²SCAN relaxation, 128 runs (158 atoms): 114 to 1,376 s each on 16 vCPUs (AMD EPYC, Intel Xeon).", "HSE06 single point, 4 runs (158 atoms): 381 to 628 s each on 16 vCPUs (AMD EPYC)."]}